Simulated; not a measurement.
{"formula": "Ni6RhZn2", "space_group": "C2/m", "property": "electric field gradients and quadrupole couplings", "method": {"name": "r²SCAN", "program": "our DFT code", "known_error": "In our tests on 74 crystals, none a known magnet or with a U, 83 quadrupole couplings lay typically 10% from the measured ones, but small ones can be far off, and in four salts with nearly degenerate d orbitals Fe's Mössbauer splittings were mostly 1.6 to 3 times too large."}, "notes": ["The gradients are for atoms at rest. Vzz is the tensor's principal value of largest size. A coupling is the size of eQVzz/h, for the isotope's tabulated quadrupole moment Q (Stone, IAEA, INDC(NDS)-0833, 2021). A site's number counts its element's sites in the structure's order.", "The gradients are those of the magnetic state, whose order, uneven filling of the orbitals or slight distortion can give a site a gradient or an asymmetry that the structure's symmetry forbids. Where it makes a site's atoms differ, the largest is given. An NQR line leaves out the hyperfine field of that order, which would split it.", "The remaining notes are on the crystal's structure and ground state.", "r²SCAN can give a metal moments that are too large, or that the real one lacks, and can choose the wrong order."], "caution": "Some of these results are doubtful; see the notes after them.", "structure": {"cell": {"a": 7.993, "b": 3.561, "c": 7.616, "beta": 108.68}, "sites": [["Ni", "4i", 0.0018, 0, 0.3407], ["Ni", "4i", 0.3348, 0, 0.1166], ["Ni", "4i", 0.3372, 0, 0.4463], ["Rh", "2a", 0, 0, 0], ["Zn", "4i", 0.3281, 0, 0.7703]], "relaxed_in": "r²SCAN", "starting_structure": "a calculated one from the Alexandria database"}, "values": {"sites": {"Ni1": {"Vzz_1e21_V_per_m2": -1.16, "asymmetry": 0.93, "isotope": "61Ni", "quadrupole_coupling_size_MHz": 4.53, "highest_NQR_line_MHz": 2.57}, "Ni2": {"Vzz_1e21_V_per_m2": -1.33, "asymmetry": 0.93, "isotope": "61Ni", "quadrupole_coupling_size_MHz": 5.21, "highest_NQR_line_MHz": 2.96}, "Ni3": {"Vzz_1e21_V_per_m2": -1.57, "asymmetry": 0.58, "isotope": "61Ni", "quadrupole_coupling_size_MHz": 6.16, "highest_NQR_line_MHz": 3.24}, "Rh": {"Vzz_1e21_V_per_m2": -2.86, "asymmetry": 0.17}, "Zn": {"Vzz_1e21_V_per_m2": 1.38, "asymmetry": 0.04, "Vzz_axis": "at 40° to its shortest bond (to Ni)", "isotope": "67Zn", "quadrupole_coupling_size_MHz": 4.08, "highest_NQR_line_MHz": 1.22}}}, "ground_state": {"method": "r²SCAN", "program": "our DFT code", "energy_above_hull_meV_per_atom": 72, "magnetic_order": "ferromagnetic"}, "notes_on_the_results": {"notes": ["The gradient at Ni1, Ni2 and Ni3 is less sure than the known error says. In our repeats of gradients over 0.3 × 10²¹ V/m² that passed our other checks, our DFT code's and VASP's sizes differed by over a quarter at 17 of 48 sites of Ni and 12 of 44 of Ir, against 4% of all others.", "At Ni1, Ni2, Ni3 and Rh, a coarser mesh of k-points may change the gradient by up to a quarter, or by 0.04 × 10²¹ V/m² where it is small.", "Where the asymmetry is near 1, Vzz's sign and axis say little."]}, "run_times": {"this_property": ["Our DFT code, r²SCAN single point with electric field gradients, 2 runs (9 atoms, spin-polarised): 80 s (1,944 k-points) and 4.1 min (3,920 k-points) on 16 vCPUs (AMD EPYC)."]}}